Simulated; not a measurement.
{"formula": "Ca2MnIr4Ga3", "space_group": "P-4m2", "property": "Mössbauer parameters", "of": {"nucleus": "193Ir"}, "method": {"name": "r²SCAN", "program": "dft", "known_error": "These runs use the DFT code's usual PAW data, as the ground state did."}, "notes": ["The hyperfine field rests on the calculated magnetic order, leaves out its orbital and dipolar parts, which can be as large, and isn't given as a value. It has hardly been tested at this nucleus, and may be several times off.", "Spin–orbit coupling is left out, which can move the gradients at and beside Ir. In our tests it moved some heavy elements' by next to nothing, and Bi's in Bi₂Se₃ by over half.", "The gradients are those of the magnetic state, whose order, uneven filling of the orbitals or slight distortion can give a site a gradient or an asymmetry that the structure's symmetry forbids.", "The remaining notes are on the crystal's structure and ground state.", "r²SCAN can give a metal moments that are too large, or that the real one lacks, and can choose the wrong order."], "values": {"sites": {"Ir1": {"isomer_shift_mm_per_s": -0.24, "quadrupole_splitting_mm_per_s": 3.63, "Vzz_1e21_V_per_m2": 23.6, "asymmetry": 0, "Vzz_axis": "along c", "contact_hyperfine_field_T": null}, "Ir2": {"isomer_shift_mm_per_s": -0.17, "quadrupole_splitting_mm_per_s": 3.43, "Vzz_1e21_V_per_m2": 22.3, "asymmetry": 0, "Vzz_axis": "along c", "contact_hyperfine_field_T": null}, "Ir3": {"isomer_shift_mm_per_s": 1.37, "quadrupole_splitting_mm_per_s": -1.48, "Vzz_1e21_V_per_m2": -9.57, "asymmetry": 0.02, "Vzz_axis": "along c (towards a neighbouring Ga)", "contact_hyperfine_field_T": null}}, "mean_isomer_shift_mm_per_s": 0.58}, "structure": {"cell": {"a": 4.204, "c": 10.254}, "sites": [["Ca", "2g", 0, 0.5, 0.2591], ["Mn", "1a", 0, 0, 0], ["Ir", "1c", 0.5, 0.5, 0.5], ["Ir", "1d", 0, 0, 0.5], ["Ir", "2g", 0, 0.5, 0.8685], ["Ga", "1b", 0.5, 0.5, 0], ["Ga", "2g", 0, 0.5, 0.6283]], "relaxed_in": "r²SCAN", "starting_structure": "a calculated one from the Alexandria database"}, "ground_state": {"method": "r²SCAN", "program": "dft", "energy_above_hull_meV_per_atom": 27, "magnetic_order": "antiferromagnetic"}, "notes_on_the_results": {"notes": ["The parameters are for atoms at rest. Velocities are for the γ ray of 73 keV. The splitting has the sign of eQVzz, for the ground level's tabulated quadrupole moment Q of +751 mb (Stone, IAEA, INDC(NDS)-0833, 2021). A site's number counts its element's sites in the structure's order.", "At Ir1 the calculation gives a contact hyperfine field of zero.", "At Ir2 the calculation gives a contact hyperfine field of size 34.3 T.", "At Ir3 the calculation gives a contact hyperfine field of zero.", "By Löwdin's projections in the DFT code, Ir1's d orbitals hold 8.17 electrons, and dxy + dx²−y² − (dxz + dyz)/2 − dz² is −0.17, with z along the axis of Vzz; Ir2's d orbitals hold 8.17 electrons, and dxy + dx²−y² − (dxz + dyz)/2 − dz² is −0.17, with z along the axis of Vzz; Ir3's d orbitals hold 8.28 electrons, and dxy + dx²−y² − (dxz + dyz)/2 − dz² is +0.10, with z along the axis of Vzz. These counts move charge from anions to cations, so they compare only between sites with like neighbours, and to about 0.03 electron. A positive imbalance makes Vzz more positive, but uneven p orbitals, which aren't counted, often outweigh it.", "The isomer shift is against Ir metal, from the density at the nucleus by a straight line that is fitted to the measured shifts of 7 sites. So few sites make the known error itself unsure, and five of them are complex ions, which we calculated in salts of our own choice."]}, "run_times": {"this_property": ["r²SCAN single point with electric field gradients (20 atoms, 512 k-points, spin-polarised): 2.2 min on 16 vCPUs (Intel Xeon).", "r²SCAN single point with electric field gradients on a coarser k-mesh as a check (20 atoms, 294 k-points, spin-polarised): 12 min on 4 vCPUs (Intel Xeon).", "r²SCAN single point (20 atoms, 294 k-points, spin-polarised): 1.9 min on 16 vCPUs (Intel Xeon).", "Together these used 1.9 vCPU-hours."]}}